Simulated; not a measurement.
{"formula": "Sr3Mn2O6", "space_group": "R-3c", "property": "magnetic ground state among collinear orders", "method": {"name": "r²SCAN+U (U = 1.7 eV on Mn)", "program": "dft", "known_error": "On oxides and halides with a U in our tests, it told rightly whether a magnet has a net moment or is an antiferromagnet in 158 of 184, missed measured ordered moments by 0.3 μB on average, and gave an order to 10 of 11 that really have none. Its competing phases and elements may have used one too. Put on one zero, their energies agreed within 0.13 meV per atom in nine of ten, but about one magnetic run in fifty ended in another state."}, "notes": ["The moments are spins alone, and a site's is that within a sphere whose radius is about 0.4 of its atom's shortest bond.", "A label such as Mn1 counts that element's sites, in the structure's order.", "In our tests on oxides, the gap in r²SCAN with a U missed measured ones by 0.5 eV on average, and was about as often too wide as too narrow."], "caution": "Some of these results are doubtful; see the notes after them.", "values": {"magnetic_order": "ferrimagnetic", "kind_of_order_is_decided_in_this_method": false, "net_moment_μB_per_formula_unit": 2.0, "magnetisation_T": 0.16, "site_moments_μB": {"Mn1": 4.19, "Mn2": -2.62, "O": 0.04}, "list_of_orders": [{"order": "spins opposed in all of the Mn1–Mn2 pairs at 2.76 Å, 1/3 at 5.61 Å and 2/3 of the Mn1–Mn1 pairs at 5.84 Å", "energy_meV_per_magnetic_atom": -63}, {"order": "the ground state's order (spins opposed in all of the Mn1–Mn2 pairs at 2.76 Å, all at 5.61 Å and none of the Mn1–Mn1 pairs at 5.84 Å)", "energy_meV_per_magnetic_atom": -62}, {"order": "spins opposed in half of the Mn1–Mn2 pairs at 2.76 Å, half at 5.61 Å and all of the Mn1–Mn1 pairs at 5.84 Å", "energy_meV_per_magnetic_atom": -35}, {"order": "parallel spins", "energy_meV_per_magnetic_atom": 0}]}, "structure": {"cell": {"a": 9.598, "c": 10.99}, "sites": [["Sr", "18e", 0.3626, 0, 0.25], ["Mn", "6a", 0, 0, 0.25], ["Mn", "6b", 0, 0, 0], ["O", "36f", 0.0198, 0.1696, 0.394]], "relaxed_in": "r²SCAN+U (U = 1.7 eV on Mn)", "starting_structure": "a guess, made by putting other elements into another crystal's structure, and relaxing or resizing it with learned potentials"}, "ground_state": {"method": "r²SCAN+U", "program": "dft", "energy_above_hull_meV_per_atom": 4}, "notes_on_the_results": {"notes": ["By their coarse meshes of k-points, the list's energies can be several meV off.", "The magnetic order is undecided, since the lowest states are too close to rank with confidence. One of them has opposed spins and no net moment, and the values are for another. Spins are opposed in all of the Mn1–Mn2 pairs at 2.75 Å.", "No state is clearly lower than this one, of those found from nine collinear starts. The list's distances and energies, per Mn, are from rougher runs with fewer k-points, on the structure relaxed from parallel spins. With the two compared states relaxed and with the full k-points, this state lies 64 meV per Mn below parallel spins. The list leaves out further states, from −34 up."]}}